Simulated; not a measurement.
{"title": "Later ligand exchange, on hydroxylated hexagonal La₂O₃(0001), with 10.0 OH per nm²: first HfCp(NMe₂)₃ binds at O–H and loses NMe₂ as HNMe₂; and in this step the grafted group loses NMe₂ as HNMe₂ to another O–H", "sort": "later ligand exchange", "process": "Steps of this sort occur in a precursor's half-cycle of atomic layer deposition. These molecules and this surface are one of many combinations that were calculated for comparison, and need not be a working process.", "equation": "O–H* + O–Hf(C₅H₅)(NMe₂)₂* → (O)₂Hf(C₅H₅)(NMe₂)* + HNMe₂", "notation": "A star marks what is bound to the surface. The atoms before a grafted atom count the surface's hydrogens that its ligands have taken, and it may be bonded to more. Cp is cyclopentadienyl and NMe₂ is dimethylamido.", "surface": "hydroxylated hexagonal La₂O₃(0001), with 10.0 OH per nm², carrying the product of O–H* + HfCp(NMe₂)₃ → O–Hf(C₅H₅)(NMe₂)₂* + HNMe₂. Its Hf atom is bonded to one O and one OH of the face's own", "molecules": ["HfCp(NMe₂)₃, (cyclopentadienyl)tris(dimethylamido)hafnium", "HNMe₂, dimethylamine"], "series": [{"series": "on several surfaces: first HfCp(NMe₂)₃ binds at X–H and loses NMe₂ as HNMe₂; and in this step the grafted group loses NMe₂ as HNMe₂ to another X–H", "what_changes": "the surface", "here": "hydroxylated hexagonal La₂O₃(0001), with 10.0 OH per nm²"}, {"series": "on hydroxylated hexagonal La₂O₃(0001), with 10.0 OH per nm²: first M(C₅H₅)(NMe₂)₃ binds at O–H and loses NMe₂ as HNMe₂; and in this step the grafted group loses NMe₂ as HNMe₂ to another O–H", "what_changes": "the central atom M", "here": "Hf"}, {"series": "on hydroxylated hexagonal La₂O₃(0001), with 10.0 OH per nm²: first a precursor of Hf binds at O–H and loses NMe₂ as HNMe₂; and in this step the grafted group loses NMe₂ as HNMe₂ to another O–H", "what_changes": "the rest of the precursor", "here": "HfCp(NMe₂)₃"}, {"series": "on hydroxylated hexagonal La₂O₃(0001), with 10.0 OH per nm²: HfCp(NMe₂)₃ loses one NMe₂ after another, the first as it arrives from the gas", "what_changes": "the number of ligands already lost", "here": 1}], "method": {"slab": "The slab was cut from the bulk crystal, with 2 layers of five planes, of which the lowest is held. Water was split on it, at places that were sought with the learned potential PET-MAD and ranked in r²SCAN+rVV10. Its top layer is an oxyhydroxide, with one OH in twelve buried. Its back is bare and relaxed. The cell has r²SCAN+rVV10's own lattice constants. The ending has many forms. This is the lowest that a search found in this cell, and an adsorbate may bring about a lower one. For this record DFT relaxed all but the 45 held atoms of the slab's 136 (HfLa₃₆C₉H₂₈N₂O₆₀), in a periodic cell of 11.79 by 11.79 Å at 120° (1.20 nm²) that is 30 Å high.", "dft": "Plane-wave PAW DFT in our DFT code, with a cutoff of 540 eV (around which the plane waves fade out), the Γ point alone, Gaussian smearing of 0.01 eV and a dipole correction. Each gas is one molecule in a box, at the same cutoff. Structures were converged on r²SCAN+rVV10's own forces, to 0.03 eV/Å unless a doubt says otherwise, by our optimiser, in which a learned potential only chooses the next point. Each energy is then a single point with a search for lower electronic states, magnetic ones included. The values in HSE06-D3(BJ), rev-vdW-DF2, RPBE and ωB97M-V are such single points on r²SCAN+rVV10's structures, and not those methods' own minima or saddles. RPBE has no dispersion term, so can put a state that dispersion binds, as it does a large adsorbed molecule, far too high.", "search": "Paths were searched with the potential PET-MAD (PET-MAD-S 1.6, learned from r²SCAN without spin), with D3(BJ) added. From 18 choices of reacting atoms it relaxed 209 poses with the bonds half made, tried to climb from 32 of them to saddles, and drove the bonds from 20 other starts, and found 44 paths, repeats included. The choices were of these sorts: at an OH bonded to one Hf and two La, with that group's own hydrogen; at an OH bonded to three La, with that group's own hydrogen; at an OH bonded to one Hf and two La, with the proton of a neighbour, an OH bonded to three La; at an OH bonded to three La, with the proton of a neighbour, an OH bonded to three La. A second learned potential made 170 further searches for saddles. 4 of the lowest paths were then tried in DFT. The record gives one that runs downhill from the gas if there is one, and otherwise the lowest, preferring those without side reactions. Each saddle has a negative curvature in DFT, and was followed down on both sides. A lower path, or another reaction altogether, may exist.", "zero_point_terms": "They are harmonic, from the vibrations of 16 atoms at and around the reacting bonds, with all the others held. Each is for r²SCAN+rVV10's own states, and needn't suit a method whose value is between others.", "warnings": "The optimiser's points go through the program's interface for dynamics, which can warn of a trajectory's energy whenever the search jumps to an unrelated structure. A real change of electronic state at a given structure shows against its single point, and is then listed as a doubt."}, "known_errors": ["This sort of step missed our check against measurements. Against 4 measured apparent activation energies, of silanes with silica's OH and of water with Al–CH₃, with zero-point terms added, r²SCAN+rVV10 was off by 0.27 eV on average (31% of their mean size), and too low in 2. On the same structures the error was 0.26 eV (30%) in HSE06-D3(BJ), 0.28 eV (33%) in rev-vdW-DF2, 0.48 eV (56%) in RPBE. Of 5 differences over 0.3 eV between those cases, r²SCAN+rVV10 had the right sign in 3, and was off by 0.45 eV (55%) on average. One reference was measured in supercritical CO₂, and one is our slope through two measured rates. No barrier of a metal precursor, or on a nitride, was checked. As a rough test of energies, one molecule's ligand exchanges in r²SCAN+rVV10 released this share of a whole cycle's measured heat, which includes the film's condensation: 72% for Al₂O₃.", "In 97 random steps of this kind, searched with one potential, a second search with twice the tries found a path more than 0.1 eV lower, or one with no barrier, in 16, where barriers averaged 0.9 eV. Three slower ones hadn't ended, and neither search can find a mechanism that wasn't among its routes.", "On our structures, mostly of non-metals, VASP's single points repeated 133 of r²SCAN+rVV10's barriers to 0.008 eV on average (1% of their mean size), and 159 reaction energies to 0.012 eV (1%). A finer k-mesh moved such values by under 0.01 eV on average (under 1%), and by 0.17 eV at most.", "Energies are electronic ones, extrapolated to no smearing, with no zero-point, thermal or entropy terms and no spin–orbit coupling. They hold for this slab and coverage, and the slab's size wasn't varied for this case."], "reacting_bonds": {"site_and_mechanism": "at an OH bonded to three La, with that group's own hydrogen", "bonds_to_form": ["H99–N129", "Hf108–O90"], "bonds_to_break": ["O90–H99"], "bonds_free_to_break_or_stay": ["Hf108–N129"]}, "outcome": "One saddle was found on the path. The path's largest rise is from the path's end to the products apart.", "values": [{"quantity": "barrier", "definition": "The energy of the saddle less that of the surface before the step.", "eV": {"r²SCAN+rVV10": 0.24, "HSE06-D3(BJ)": 0.31, "rev-vdW-DF2": 0.21, "RPBE": 0.27, "ωB97M-V": 0.35}, "agreement": "The slab's 4 methods with dispersion span 0.14 eV, or 58% of r²SCAN+rVV10's value.", "zero_point_term_to_add_eV": {"r²SCAN+rVV10": -0.08}}, {"quantity": "reverse barrier", "definition": "The energy of the saddle less that of the path's end.", "eV": {"r²SCAN+rVV10": 0.4, "HSE06-D3(BJ)": 0.42, "rev-vdW-DF2": 0.4, "RPBE": 0.48, "ωB97M-V": 0.46}, "agreement": "The slab's 4 methods with dispersion span 0.06 eV, or 15% of r²SCAN+rVV10's value.", "zero_point_term_to_add_eV": {"r²SCAN+rVV10": -0.15}}, {"quantity": "largest rise", "definition": "Each method's own largest rise from one state to a later one, between the reactants and the products, among the states that it calculated. In r²SCAN+rVV10 it's from the path's end to the products apart.", "eV": {"r²SCAN+rVV10": 0.66, "HSE06-D3(BJ)": 0.61, "rev-vdW-DF2": 0.52, "RPBE": 0.27, "ωB97M-V": 0.73}, "agreement": "The slab's 4 methods with dispersion span 0.21 eV, or 32% of r²SCAN+rVV10's value.", "zero_point_term_to_add_eV": {"r²SCAN+rVV10": -0.06}}, {"quantity": "reaction energy", "definition": "The energy of the products apart less that of the surface before the step. It's negative where the step releases energy. The surface after was relaxed from this path's end, and may not be in its lowest form.", "eV": {"r²SCAN+rVV10": 0.5, "HSE06-D3(BJ)": 0.5, "rev-vdW-DF2": 0.33, "RPBE": -0.75, "ωB97M-V": 0.62}, "agreement": "The slab's 4 methods with dispersion agree on the sign, and span 0.29 eV, or 58% of r²SCAN+rVV10's value. RPBE, without dispersion, has the opposite sign to r²SCAN+rVV10.", "zero_point_term_to_add_eV": {"r²SCAN+rVV10": 0.0}}, {"quantity": "reaction energy to the lowest product found", "definition": "The same equation's energy, to the lowest product of a separate search over sites and conformers, which a learned potential proposed and DFT relaxed. No path to that product was calculated. This case's series take this value. Its route or site, before it relaxed: at an OH bonded to one Hf and two La, with that group's own hydrogen. In it O93 is bonded to Hf108, La78 and La74; Hf108 is bonded to O93, O86, N129, C109, C113, C110, C112 and C111.", "eV": {"r²SCAN+rVV10": 0.43, "HSE06-D3(BJ)": 0.44, "rev-vdW-DF2": 0.25, "RPBE": -1.12, "ωB97M-V": 0.5}, "agreement": "The slab's 4 methods with dispersion agree on the sign, and span 0.25 eV, or 58% of r²SCAN+rVV10's value. RPBE, without dispersion, has the opposite sign to r²SCAN+rVV10."}, {"quantity": "reaction energy before anything leaves", "definition": "The energy of the path's end less that of the surface before the step.", "eV": {"r²SCAN+rVV10": -0.16, "HSE06-D3(BJ)": -0.11, "rev-vdW-DF2": -0.19, "RPBE": -0.2, "ωB97M-V": -0.11}, "agreement": "The slab's 4 methods with dispersion agree on the sign, and span 0.08 eV, or 50% of r²SCAN+rVV10's value. RPBE, without dispersion, has the same sign as r²SCAN+rVV10.", "zero_point_term_to_add_eV": {"r²SCAN+rVV10": 0.06}}, {"quantity": "desorption energy of what leaves", "definition": "The energy of the products apart less that of the path's end. It includes the surface's relaxation afterwards, and no barrier to it was searched for.", "eV": {"r²SCAN+rVV10": 0.66, "HSE06-D3(BJ)": 0.61, "rev-vdW-DF2": 0.52, "RPBE": -0.54, "ωB97M-V": 0.73}, "agreement": "The slab's 4 methods with dispersion agree on the sign, and span 0.21 eV, or 32% of r²SCAN+rVV10's value. RPBE, without dispersion, has the opposite sign to r²SCAN+rVV10.", "zero_point_term_to_add_eV": {"r²SCAN+rVV10": -0.06}}], "rate_constants": {"about": "log₁₀ of rates in s⁻¹ over one saddle at one site, by harmonic transition-state theory. Each takes its method's energies, and r²SCAN+rVV10's quantum vibrations of the atoms that the zero-point terms cover, with those under 50 cm⁻¹ raised to that. The spread is that of the methods with dispersion. It isn't the whole error, since tunnelling, other paths, anharmonic motion and the other atoms' entropy are left out. None is given where a barrier is too low for the theory, or from a molecule that the method binds by under 3kT. They haven't been checked against measurements, and aren't rates of growth or etching.", "tables": [{"of": "From the surface before the step over the saddle. The products lie above this saddle, so the whole step can be far slower.", "rates": [{"celsius": 100, "log10_per_second": {"r²SCAN+rVV10": 10.5, "HSE06-D3(BJ)": 9.6, "rev-vdW-DF2": 11.0, "RPBE": 10.1, "ωB97M-V": 9.1}, "spread_in_decades": 1.9}, {"celsius": 200, "log10_per_second": {"r²SCAN+rVV10": 11.0, "HSE06-D3(BJ)": 10.3, "rev-vdW-DF2": 11.4, "RPBE": 10.7, "ωB97M-V": 9.9}, "spread_in_decades": 1.5}, {"celsius": 300, "log10_per_second": {"r²SCAN+rVV10": 11.3, "HSE06-D3(BJ)": 10.7, "rev-vdW-DF2": 11.7, "RPBE": 11.1, "ωB97M-V": 10.4}, "spread_in_decades": 1.3}, {"celsius": 400, "log10_per_second": {"r²SCAN+rVV10": 11.6, "HSE06-D3(BJ)": 11.0, "rev-vdW-DF2": 11.9, "RPBE": 11.3, "ωB97M-V": 10.8}, "spread_in_decades": 1.1}]}, {"of": "Backwards from the path's end over the saddle. The molecule can desorb instead, so this doesn't rank gases by how readily they react.", "rates": [{"celsius": 100, "log10_per_second": {"r²SCAN+rVV10": 8.6, "HSE06-D3(BJ)": 8.4, "rev-vdW-DF2": 8.7, "RPBE": null, "ωB97M-V": 7.9}, "spread_in_decades": 0.8}, {"celsius": 200, "log10_per_second": {"r²SCAN+rVV10": 9.4, "HSE06-D3(BJ)": 9.2, "rev-vdW-DF2": 9.5, "RPBE": null, "ωB97M-V": 8.8}, "spread_in_decades": 0.7}, {"celsius": 300, "log10_per_second": {"r²SCAN+rVV10": 9.9, "HSE06-D3(BJ)": 9.7, "rev-vdW-DF2": 10.0, "RPBE": null, "ωB97M-V": 9.4}, "spread_in_decades": 0.6}, {"celsius": 400, "log10_per_second": {"r²SCAN+rVV10": 10.2, "HSE06-D3(BJ)": 10.1, "rev-vdW-DF2": 10.3, "RPBE": null, "ωB97M-V": 9.8}, "spread_in_decades": 0.5}]}]}, "states": {"about": "All of these are r²SCAN+rVV10's, unless a key names another method. An atom's number is its place in the cell, and a bonded neighbour is any atom within about 1.3 times the sum of the covalent radii, which at a saddle can be a mere contact. Energies count from the surface before the step, with any arriving gas far away. An imaginary wavenumber is from DFT's curvature along a direction that the optimiser's model gave, so its size is a lower limit. Stiff vibrations are the harmonic ones above 1300 cm⁻¹, of the atoms around the reacting bonds alone. A slab's gap and edges are those of the whole thin slab at its k-points, surface states and underside included, so they aren't the material's own. Where a molecule has no bound empty level, its LUMO is a state of its box. The dipole is the whole cell's, and is positive where its positive end is on top.", "in_order": [{"state": "the surface before the step", "is": "a minimum", "energy_eV": 0.0, "lengths_Å": {"H99–N129": 1.82, "Hf108–O90": 3.26, "O90–H99": 0.99, "Hf108–N129": 2.19}, "bonded_neighbours_Å": {"O90": "H99 0.99, La78 2.44, La73 2.50, La81 2.59", "H99": "O90 0.99", "Hf108": "O86 1.98, O93 2.18, N120 2.16, N129 2.19, C111 2.54, C110 2.56, C112 2.56, C109 2.58, C113 2.58", "N129": "C130 1.45, C128 1.45, Hf108 2.19"}, "bader_charges_e": {"O90": -1.34, "H99": 0.57, "Hf108": 2.49, "N129": -1.23}, "gap_eV": {"r²SCAN+rVV10": 3.49, "HSE06-D3(BJ)": 4.14}, "band_edges_from_the_vacuum_eV": {"r²SCAN+rVV10": {"highest_filled": -4.66, "lowest_empty": -1.16}, "HSE06-D3(BJ)": {"highest_filled": -5.21, "lowest_empty": -1.07}}, "dipole_e_Å": 0.31}, {"state": "the path's start", "is": "a minimum", "energy_eV": 0.0, "lengths_Å": {"H99–N129": 1.81, "Hf108–O90": 3.26, "O90–H99": 0.99, "Hf108–N129": 2.19}}, {"state": "the saddle", "is": "a saddle", "energy_eV": 0.24, "lengths_Å": {"H99–N129": 1.25, "Hf108–O90": 3.06, "O90–H99": 1.28, "Hf108–N129": 2.34}, "angles_deg": {"O90–H99–N129": 167, "Hf108–N129–H99": 82, "H99–O90–Hf108": 52, "N129–Hf108–O90": 53}, "imaginary_wavenumber_per_cm": 880, "bonded_neighbours_Å": {"O90": "La78 2.39, La73 2.50, La81 2.54", "H99": "N129 1.25", "Hf108": "O86 1.94, O93 2.15, N120 2.15, N129 2.34, C110 2.52, C111 2.54, C109 2.55, C112 2.58, C113 2.59", "N129": "H99 1.25, C130 1.46, C128 1.46, Hf108 2.34"}, "bader_charges_e": {"O90": -1.35, "H99": 0.53, "Hf108": 2.49, "N129": -1.21}, "gap_eV": {"r²SCAN+rVV10": 3.54, "HSE06-D3(BJ)": 4.16}, "dipole_e_Å": 0.51}, {"state": "the path's end", "is": "a minimum", "energy_eV": -0.16, "lengths_Å": {"H99–N129": 1.02, "Hf108–O90": 2.09, "O90–H99": 2.09, "Hf108–N129": 2.69}, "bonded_neighbours_Å": {"O90": "Hf108 2.09, La78 2.48, La81 2.50, La73 2.91", "H99": "N129 1.02", "Hf108": "O86 1.96, O90 2.09, O93 2.15, N120 2.20, N129 2.69, C113 2.62, C112 2.63, C109 2.69, C111 2.72, C110 2.76", "N129": "H99 1.02, C130 1.46, C128 1.47, Hf108 2.69"}, "bader_charges_e": {"O90": -1.35, "H99": 0.39, "Hf108": 2.54, "N129": -1.09}, "gap_eV": {"r²SCAN+rVV10": 3.19, "HSE06-D3(BJ)": 3.8}, "dipole_e_Å": 0.22}, {"state": "the surface after the step", "is": "a minimum", "lengths_Å": {"Hf108–O90": 2.0}, "stiff_vibrations_per_cm": [2984], "bonded_neighbours_Å": {"O90": "Hf108 2.00, La78 2.38, La81 2.63", "Hf108": "O86 1.94, O90 2.00, O93 2.14, N120 2.21, C112 2.60, C113 2.62, C111 2.65, C109 2.66, C110 2.69"}, "bader_charges_e": {"O90": -1.34, "Hf108": 2.5}, "gap_eV": {"r²SCAN+rVV10": 3.28, "HSE06-D3(BJ)": 3.89}, "band_edges_from_the_vacuum_eV": {"r²SCAN+rVV10": {"highest_filled": -4.62, "lowest_empty": -1.34}, "HSE06-D3(BJ)": {"highest_filled": -5.16, "lowest_empty": -1.26}}, "dipole_e_Å": 0.15, "other_bonds_since_the_reactants": "La73–O90 parted"}, {"state": "the leaving gas", "is": "a molecule of C₂H₇N", "lengths_Å": {"H99–N129": 1.01}, "bonded_neighbours_Å": {"H99": "N129 1.01", "N129": "H99 1.01, C130 1.45, C128 1.45"}, "bader_charges_e": {"H99": 0.34, "N129": -1.03}, "homo_lumo_gap_eV": {"r²SCAN+rVV10": 5.15, "HSE06-D3(BJ)": 5.6}}]}, "structures": {"about": "Positions in Å of the reacting groups and the atoms that hold them, with the vacuum along +z. The slab is periodic in its plane, so two bonded atoms may be printed a cell apart. The minima and saddles are r²SCAN+rVV10's.", "the path's start": "La73 8.11 4.43 15.96; La78 5.86 0.77 15.74; La81 9.92 1.21 15.70; O90 7.69 2.08 16.67; H99 7.50 1.95 17.63; Hf108 8.57 -0.10 18.93; C128 7.47 3.03 19.60; N129 7.28 1.61 19.40; C130 5.96 1.28 19.90; H131 7.40 3.32 20.66; H132 8.44 3.36 19.23; H133 6.69 3.61 19.07; H134 5.72 0.22 19.76; H135 5.17 1.87 19.41; H136 5.86 1.50 20.98", "the saddle": "La73 8.10 4.35 16.01; La78 5.93 0.81 15.76; La81 9.90 1.21 15.68; O90 7.74 2.00 16.76; H99 7.35 1.89 17.98; Hf108 8.64 -0.05 18.85; C128 7.52 3.19 19.58; N129 7.25 1.80 19.22; C130 5.95 1.46 19.77; H131 7.54 3.34 20.66; H132 8.47 3.52 19.16; H133 6.72 3.84 19.18; H134 5.67 0.44 19.51; H135 5.16 2.14 19.42; H136 5.95 1.53 20.87", "the path's end": "La73 8.10 4.34 16.01; La78 5.93 0.77 15.75; La81 9.94 1.15 15.63; O90 7.90 1.62 17.01; H99 6.38 2.02 18.38; Hf108 8.42 0.29 18.53; C128 7.01 3.53 19.52; N129 6.64 2.12 19.36; C130 5.47 1.80 20.19; H131 7.22 3.74 20.57; H132 7.92 3.73 18.95; H133 6.21 4.20 19.19; H134 5.13 0.79 19.98; H135 4.64 2.50 20.02; H136 5.74 1.85 21.25"}, "run_times": ["search for the lowest product with the learned potential PET-MAD and D3(BJ), 2 runs (136 to 146 atoms): 615 to 1,062 s each on 16 vCPUs (AMD EPYC).", "first guesses at the step's saddles with the learned potential PET-MAD and D3(BJ), 2 runs (136 to 146 atoms): 710 to 991 s each on 16 vCPUs (AMD EPYC).", "relaxations with a learned potential, and not DFT, 2 runs (126 to 136 atoms): 22 to 63 s each on one shared H100.", "checks of the proposed structures with the learned potential PET-MAD and D3(BJ), 3 runs (136 to 146 atoms): 110 to 217 s each on 8 vCPUs (AMD EPYC, Intel Xeon).", "r²SCAN+rVV10 relaxation in our DFT code, with the learned potential PET-MAD choosing the steps, 11 runs (108 to 136 atoms): 58 to 769 s each on 16 vCPUs (AMD EPYC, Intel Xeon).", "r²SCAN+rVV10 single point in our DFT code, with a search for lower electronic states, 15 runs (108 to 136 atoms): 65 to 630 s each on 16 vCPUs (AMD EPYC, Intel Xeon).", "r²SCAN+rVV10 relaxation of a molecule in our DFT code, with the learned potential PET-MAD choosing the steps (38 atoms): 103 s on 16 vCPUs (AMD EPYC).", "r²SCAN+rVV10 single point of a molecule in our DFT code, with a search for lower electronic states (38 atoms): 48 s on 16 vCPUs (AMD EPYC).", "search for the step's paths with the learned potential PET-MAD and D3(BJ) (136 atoms): 5,047 s on 16 vCPUs (AMD EPYC).", "searches for saddles and their ends with a learned potential, and not DFT, 3 runs (136 atoms): 20 to 290 s each on one shared H100.", "turning groups about their bonds, with no energies: 4 s on 4 vCPUs (AMD EPYC).", "r²SCAN+rVV10 search for saddles and their ends in our DFT code, with the learned potential PET-MAD choosing the steps (136 atoms): 1,659 s on 16 vCPUs (Intel Xeon).", "r²SCAN+rVV10 relaxation of a molecule in our DFT code, with the learned potential PET-MAD choosing the steps, 2 runs (10 atoms): 22 to 26 s each on 8 vCPUs (AMD EPYC).", "r²SCAN+rVV10 single point of a molecule in our DFT code, with a search for lower electronic states, 2 runs (10 atoms): 25 s each on 8 vCPUs (AMD EPYC).", "rev-vdW-DF2 single point in our DFT code, with a search for lower electronic states, 2 runs (126 to 136 atoms): 99 to 131 s each on 16 vCPUs (AMD EPYC).", "RPBE single point in our DFT code, with a search for lower electronic states, 2 runs (126 to 136 atoms): 54 to 56 s each on 16 vCPUs (AMD EPYC).", "HSE06-D3(BJ) single point in our DFT code, with a search for lower electronic states, 2 runs (126 to 136 atoms): 204 to 340 s each on 16 vCPUs (AMD EPYC).", "ωB97M-V single point in our DFT code, with a search for lower electronic states, 2 runs (126 to 136 atoms): 1,642 to 1,694 s each on 16 vCPUs (Intel Xeon).", "rev-vdW-DF2 single point of a molecule in our DFT code, with a search for lower electronic states (10 atoms): 20 s on 8 vCPUs (AMD EPYC).", "RPBE single point of a molecule in our DFT code, with a search for lower electronic states (10 atoms): 13 s on 8 vCPUs (AMD EPYC).", "HSE06-D3(BJ) single point of a molecule in our DFT code, with a search for lower electronic states (10 atoms): 24 s on 8 vCPUs (AMD EPYC).", "ωB97M-V single point of a molecule in our DFT code, with a search for lower electronic states (10 atoms): 57 s on 8 vCPUs (AMD EPYC).", "rev-vdW-DF2 single points on 3 structures in our DFT code, with a search for lower electronic states (136 atoms): 338 s on 16 vCPUs (AMD EPYC).", "RPBE single points on 3 structures in our DFT code, with a search for lower electronic states (136 atoms): 197 s on 16 vCPUs (Intel Xeon).", "HSE06-D3(BJ) single points on 3 structures in our DFT code, with a search for lower electronic states (136 atoms): 731 s on 16 vCPUs (AMD EPYC).", "ωB97M-V single points on 3 structures in our DFT code, with a search for lower electronic states (136 atoms): 9,555 s on 16 vCPUs (Intel Xeon).", "r²SCAN+rVV10 force constants by finite differences in our DFT code, 4 runs (126 to 136 atoms): 665 to 2,980 s each on 16 vCPUs (AMD EPYC, Intel Xeon).", "r²SCAN+rVV10 force constants by finite differences in our DFT code (10 atoms): 162 s on 8 vCPUs (AMD EPYC)."]}